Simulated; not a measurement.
{"formula": "RbKAu2S2", "space_group": "Amm2", "property": "spin–orbit splittings at the band edges", "method": {"name": "r²SCAN with spin–orbit coupling", "program": "dft", "known_error": "In our tests on 11 semiconductors with no atom heavier than tellurium, r²SCAN's split-off energies were typically 5% under the measured ones (in Carrier and Wei, arXiv:cond-mat/0403409), while its gaps are usually too narrow, and its spin splittings have had only one test against measurement (Sakano et al., arXiv:1205.3005)."}, "notes": ["The bands, and so the gap, were made self-consistent with spin–orbit coupling, with no atom moved.", "Coordinates of k are in the reciprocal axes of the conventional cell.", "The remaining notes are on the crystal's structure and ground state.", "The gap in r²SCAN+rVV10 is typically 20 to 30% too narrow, by our tests.", "With spin–orbit coupling a gap in r²SCAN+rVV10 is usually too narrow, so it needn't be nearer the real one than the gap without."], "values": {"r²SCAN_gap_without_the_coupling_eV": 2.34, "r²SCAN_gap_with_the_coupling_eV": 2.19, "valence_top_at": "zone-boundary point k = (0, 0, 1)", "conduction_bottom_at": "near k = (0, 0.03, 0.08)", "valence_spin_splitting_meV": 0, "valence_spin_splitting_coefficient_α_eV_Å": "under 0.05", "conduction_spin_splitting_meV": 8, "conduction_spin_splitting_coefficient_α_eV_Å": 0.19}, "structure": {"cell": {"a": 6.463, "b": 6.405, "c": 8.008}, "sites": [["Rb", "2a", 0, 0, 0], ["K", "2b", 0.5, 0, 0.254], ["Au", "4c", 0.2506, 0, 0.6217], ["S", "2a", 0, 0, 0.4142], ["S", "2b", 0.5, 0, 0.83]], "relaxed_in": "r²SCAN+rVV10", "starting_structure": "a calculated one from the Open Quantum Materials Database"}, "ground_state": {"method": "r²SCAN+rVV10", "program": "dft", "energy_above_hull_meV_per_atom": 4, "magnetic_order": "none"}, "notes_on_the_results": {"notes": ["Without the coupling, neither edge is a threefold level that lies clear of the other bands, so no split-off energy is given.", "Spins at the valence edge: the band's two branches lie within 1 meV of each other. Near the zone-boundary point k = (0, 0, 1) they have no splitting that is linear in k, or one with a coefficient under 0.05 eV Å. The fit gives about 0.020, which is too small to be resolved here.", "Spins at the conduction edge: the band's two branches lie 7.6 meV apart. The edge lies 0.071 Å⁻¹ from Γ, where time reversal makes them meet, and 1.7 meV lower than the band there. Near Γ they part by 2αk, with a linear coefficient α of 0.19 eV Å along [1 0 0], 0.15 along [0 1 0], and next to nothing at right angles to both. The edge's offset is partly in a direction with less splitting, and parts the levels only as 0.021 Å⁻¹ would at the largest α. The spins circle round the point at right angles to k, in Rashba's pattern. Their component along any one axis makes up at most 52% of their squared length, with each direction of k weighted by its splitting squared. Rashba's pattern makes up 100% of the spins' squared length, with the same weights."]}, "run_times": {"this_property": ["r²SCAN single point, 2 runs (6 atoms): 8 s (60 k-points) and 14 s (216 k-points) on 4 vCPUs (Intel Xeon).", "r²SCAN single point with band energies, 4 runs (6 atoms, 60 k-points): from 6 s (bands at 14 k-points) to 16 s (bands at 76 k-points) on 4 vCPUs, summing to 43 s.", "r²SCAN+SOC single point with band energies (6 atoms, 60 k-points, with a search for the band edges over many further k-points): 10 s on 16 vCPUs (AMD EPYC).", "Together these used 7.0 vCPU-minutes."]}}